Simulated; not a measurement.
{"formula": "Cs2MgCdBr6", "space_group": "R-3m", "property": "Bader charges", "method": {"name": "r²SCAN+rVV10, with Bader's analysis of the density", "program": "our DFT code", "known_error": "In our tests on over 100 crystals, our DFT code's and VASP's mean charges of an element differed by 0.01 e in the median, and by about 0.3 e at most, in perchlorates, where our DFT code's match a calculation with all the electrons."}, "notes": ["A Bader charge is not an oxidation state: in a salt it's usually smaller, and in an alloy it also counts how the atoms share the space.", "Our own script averages the atoms' charges, and gives any maximum of the density on a bond between two like atoms of a non-metal or metalloid to those atoms.", "The remaining notes are on the crystal's structure and ground state.", "The gap of a halide in r²SCAN+rVV10 is typically 25 to 35% too narrow, by our tests."], "structure": {"cell": {"a": 7.65, "c": 38.411}, "sites": [["Cs", "6c", 0, 0, 0.1245], ["Cs", "6c", 0, 0, 0.2911], ["Mg", "3a", 0, 0, 0], ["Mg", "3b", 0, 0, 0.5], ["Cd", "6c", 0, 0, 0.4139], ["Br", "18h", 0.1634, 0.8366, 0.4588], ["Br", "18h", 0.163, 0.837, 0.0401]], "relaxed_in": "r²SCAN+rVV10", "starting_structure": "a calculated one from the Alexandria database"}, "values": {"mean_charges_e": {"Cs": 0.86, "Mg": 1.72, "Cd": 1.09, "Br": -0.76}, "mean_basin_volumes_Å3": {"Cs": 38.5, "Mg": 5.9, "Cd": 16.4, "Br": 37.5}}, "ground_state": {"method": "r²SCAN+rVV10", "program": "our DFT code", "energy_above_hull_meV_per_atom": 12, "magnetic_order": "none"}, "run_times": {"this_property": ["Our DFT code, r²SCAN+rVV10 single point with Bader charges (20 atoms, 64 k-points): 16 s on 16 vCPUs (Intel Xeon)."]}}